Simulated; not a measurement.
{"formula": "LiScIn2Cl6", "space_group": "Fm-3m", "property": "relaxed structure and formation energy", "method": {"name": "r²SCAN+rVV10", "program": "dft"}, "notes": ["A learned potential took the relaxation's first steps, and DFT finished it. No distortion of lower symmetry was looked for, except any that an order of spins or orbitals brings, so the crystal may be unstable against one.", "The hull is built from a list of measured and predicted phases of these elements, in the same method. Most of those were relaxed by a learned potential and then loosely by DFT, which in a few left the potential's cell as it was.", "In our tests the cohesive energies of 22 transition metals missed by 0.4 eV per atom on average, and a compound carries its elements' errors in proportion.", "The gap of a halide in r²SCAN+rVV10 is typically 25 to 35% too narrow, by our tests."], "values": {"formation_energy_eV_per_atom": -1.837, "energy_above_hull_meV_per_atom": 5, "cohesive_energy_eV_per_atom": 3.74, "band_gap_eV": 3.41, "gap_is_direct": false, "least_direct_gap_eV": 3.52, "density_g_per_cm3": 3.36, "volume_Å3_per_atom": 24.44, "magnetic_order": "none", "dimensions_of_bonding": 3, "is_polar": false, "nearest_neighbours_Å": {"Sc–Cl": 2.47, "Li–Cl": 2.5, "In–Cl": 3.51}, "neighbours": {"Li": "6 Cl at 2.50 Å [LiCl₆ octahedron]", "Sc": "6 Cl at 2.47 Å [ScCl₆ octahedron]", "In": "12 Cl at 3.51 Å [InCl₁₂ cuboctahedron]", "Cl": "1 Sc at 2.47 Å, 1 Li at 2.50 Å and 4 In at 3.51 Å"}, "lowest_mixture_of_other_formulas": [{"formula": "ScIn3Cl6", "space_group": "C2/c", "share_of_atoms": 0.667, "formation_energy_eV_per_atom": -1.614, "structure_is_by_analogy": true}, {"formula": "LiCl", "space_group": "Fm-3m", "share_of_atoms": 0.2, "formation_energy_eV_per_atom": -2.126, "structure_is_from": "the Materials Project"}, {"formula": "ScCl3", "space_group": "R-3", "share_of_atoms": 0.133, "formation_energy_eV_per_atom": -2.51, "structure_is_from": "the Materials Project"}], "energy_above_that_mixture_meV_per_atom": -1}, "structure": {"cell": {"a": 9.924}, "sites": [["Li", "4a", 0, 0, 0], ["Sc", "4b", 0.5, 0.5, 0.5], ["In", "8c", 0.25, 0.25, 0.25], ["Cl", "24e", 0.2515, 0, 0]], "relaxed_in": "r²SCAN+rVV10", "before_relaxation": {"source": "a calculated one from the Open Quantum Materials Database", "space_group": "Fm-3m", "cell": {"a": 10.039}, "sites": [["Li", "4a", 0, 0, 0], ["Sc", "4b", 0.5, 0.5, 0.5], ["In", "8c", 0.25, 0.25, 0.25], ["Cl", "24e", 0.2527, 0, 0]]}}, "notes_on_the_results": {"notes": ["Through its 6 Cl, Li shares faces with 8 In, and corners with 6 Sc. Through its 6 Cl, Sc shares faces with 8 In, and corners with 6 Li. Through its 12 Cl, In shares faces with 4 Li, 4 Sc and 6 In, and corners with 12 In.", "The formation energy is relative to bcc Li, hcp Sc (ferromagnetic in r²SCAN+rVV10, unlike the real metal; the moments lower that metal by about 40 meV per Sc atom), fcc In and Cl₂ molecules.", "The crystal lies 5 meV per atom above another structure of this formula, one from Alexandria in space group P2_1/c. That structure has a formation energy of −1.843 eV per atom and 24.4 Å³ per atom, and is listed with 20 atoms in its primitive cell. On its own mesh of k-points, that structure's gap is 3.0 eV in r²SCAN+rVV10.", "No moments survive from a start with parallel spins.", "The band gap is indirect, from X to Γ. The least direct gap lies at X."], "on_the_method": {"known_error": "On compounds with a large volume per atom in our tests, it missed measured formation enthalpies by 0.06 eV per atom and volumes by 1.7% on average. Its competing phases and elements may have used any of our builds. Put on one zero, their energies agreed within 0.13 meV per atom in nine of ten, but about one magnetic run in fifty ended in another state."}}, "run_times": {"relaxation_and_ground_state": ["The learned potential PET-MAD, first guess at the structure, which DFT may not use (10 atoms): 12 s on 4 vCPUs (Intel Xeon).", "r²SCAN+rVV10 single point (10 atoms, 4×4×4 k-mesh, spin-polarised): 16 s on 4 vCPUs (Intel Xeon).", "r²SCAN+rVV10 relaxation (10 atoms, 4×4×4 k-mesh, 5 steps): 11 s on 4 vCPUs (Intel Xeon).", "r²SCAN+rVV10 relaxation (10 atoms, 6×6×6 k-mesh, 2 steps): 6 s on 16 vCPUs (AMD EPYC).", "r²SCAN+rVV10 single point with band energies, 2 runs (10 atoms, 4×4×4 k-mesh): 7 s (bands at 8 k-points) and 8 s (bands at 20 k-points) on 4 vCPUs.", "Together these used 5.2 vCPU-minutes."]}}